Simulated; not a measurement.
{"formula": "PbCuAsS3", "space_group": "Pmn2_1", "property": "a calculation that gave no result", "of": "the paramagnet's gap, local moments and mass enhancement, from its d electrons' repulsion", "method": {"name": "DFT+DMFT, starting from the crystal as relaxed in r²SCAN", "program": "Quantum ESPRESSO 7.5", "settings": {"double_counting": "fixed", "kelvin": 600, "anion_u": true}, "in_general": "Dynamical mean-field theory solves open d shells' density–density repulsion by quantum Monte Carlo, without magnetic order, spin–orbit coupling or correlations between atoms. It starts from DFT, with a fixed U lowering anions' p levels. U is from linear response (±0.5 eV), and J 70% of the atom's. Gaps are mostly within 1 eV of measurement (Fe₂O₃'s is nearly doubled), γ within about threefold. Some Mott insulators stay metallic. Its bands are r²SCAN's, or PBEsol's if that loop fails, lets a d count run away or loses a high spin. In our tests its gaps on r²SCAN's and PBEsol's bands differed by up to about 0.8 eV, either way. On r²SCAN's its γ was lower in 9 of 10 metals, typically by 15%, and so further below measurement in 8. On r²SCAN's bands over a third of the high-spin oxides of Mn, Fe and Co didn't settle, and so got no values. On PBEsol's, the fluoride MnF₂'s gap is 2 to 4 eV too narrow. Quantum ESPRESSO gives the bands and U. TRIQS gives the orbitals and lattice sums, and w2dynamics the Monte Carlo, which TRIQS repeats. Our own scripts run the loop, fit the self-energy, and derive gaps, masses and γ."}, "notes": ["Its times may leave out other runs that it had begun."], "structure": {"cell": {"a": 7.615, "b": 8.148, "c": 8.954}, "sites": [["Pb", "2a", 0, 0.0485, 0], ["Pb", "2a", 0, 0.419, 0.308], ["Cu", "4b", 0.239, 0.226, 0.7304], ["As", "2a", 0, -0.0002, 0.4667], ["As", "2a", 0, 0.5671, 0.8814], ["S", "2a", 0, 0.2472, 0.5828], ["S", "2a", 0, 0.7177, 0.1], ["S", "4b", 0.2249, 0.0467, 0.3039], ["S", "4b", 0.2279, 0.3953, 0.9373]], "relaxed_in": "r²SCAN", "starting_structure": "a measured one from the Crystallography Open Database"}, "notes_on_the_results": {"notes": ["In PBEsol without spin, the d shell of Cu has under 0.25 states in the nearest 1.5 eV of the filled bands or of the empty ones. That is this method's cut-off, so it finds no open shell to correlate."]}, "run_times": {"this_calculation": ["Quantum ESPRESSO, PBEsol ground state with its orbital projections (24 atoms): 1.8 min on 16 vCPUs (AMD EPYC)."]}}